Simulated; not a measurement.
{"formula": "Cu5Ge2", "space_group": "R-3m", "property": "plasma frequency and Fermi velocity", "method": {"name": "r²SCAN", "program": "The DFT code and BoltzTraP2 26.3.1", "known_error": "In our tests on 28 metals, its plasma frequencies missed the measured ones by 13% in the median and were mostly too high, most of all in the magnets Fe and FeSn, at 1.7 and 2.6 times the measured."}, "notes": ["BoltzTraP2 interpolated the bands from 213 irreducible k-points. The sums over the Fermi surface are at 300 K, without spin–orbit coupling. The plasma frequency is Drude's, unscreened. All electrons are taken to have one mean free path λ, which isn't calculated. Correlations that make electrons heavier are left out."], "structure": {"cell": {"a": 4.067, "c": 19.77}, "sites": [["Cu", "3a", 0, 0, 0], ["Cu", "6c", 0, 0, 0.1268], ["Cu", "6c", 0, 0, 0.3788], ["Ge", "6c", 0, 0, 0.2491]], "relaxed_in": "r²SCAN", "starting_structure": "a calculated one from the Alexandria database"}, "values": {"plasma_frequency_eV": 7.51, "rms_fermi_velocity_1e5_m_per_s": 9.77, "resistivity_times_mean_free_path_1e-16_ohm_m2": 8.66, "lowest_plasma_frequency_eV": 7.07, "highest_plasma_frequency_eV": 7.73, "resistivity_times_mean_free_path_along_best_axis_1e-16_ohm_m2": 8.23, "resistivity_times_mean_free_path_along_worst_axis_1e-16_ohm_m2": 9.67}, "ground_state": {"method": "r²SCAN", "program": "dft", "energy_above_hull_meV_per_atom": 82, "magnetic_order": "none"}, "notes_on_the_results": {"notes": ["The plasma frequency is 7.73 eV in the ab plane and 7.07 along c, with a root mean square of 7.51. On their own k-mesh, these sums have 0.31 states per eV and atom at the Fermi level.", "The resistivity times λ is 8.23 × 10⁻¹⁶ Ω m² in the ab plane and 9.67 along c, with a harmonic mean of 8.66.", "The remaining notes are on the crystal's structure and ground state.", "Another structure of this formula, one from Alexandria in space group Cmcm, lies 8 meV per atom below the crystal."]}, "run_times": {"this_property": ["r²SCAN single point with band energies, 2 runs (7 atoms, 500 k-points): 12 s (bands at 213 k-points) and 15 s (bands at 98 k-points) on 4 vCPUs (AMD EPYC).", "r²SCAN single point with band energies (7 atoms, 500 k-points, bands at 320 k-points): 12 s on 16 vCPUs (AMD EPYC).", "BoltzTraP2, band interpolation and Boltzmann transport, 2 runs (7 atoms, 5 bands): 16 s (213 irreducible k-points) and 19 s (98 irreducible k-points) on 4 vCPUs (AMD EPYC).", "Together these used 7.3 vCPU-minutes."]}}